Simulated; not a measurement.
{"formula": "YScO2Se", "space_group": "P2_1/m", "property": "point defect", "of": {"defect": "Sc vacancy"}, "method": {"name": "r²SCAN supercell at one k-point, searched from several starting structures in PBEsol, corrected for its size, and set against HSE06's band edges", "program": "VASP 6.6.1, with our DFT code for the band edges and the permittivity, and pydefect 0.10.1 for the correction", "known_error": "This sort of defect wasn't checked systematically, but donors' levels deeper than 0.1 eV were 0.4 eV from measured ones on average, and anion vacancies' 0.6 eV, and localised holes were up to 0.8 eV too deep; formation energies were 0.5 eV off for Schottky and Frenkel pairs, nearly all in halides, and a like calculation of neutral oxygen vacancies was 0.8 eV off."}, "notes": ["Charges from +3 to −3 were calculated, in a supercell of 60 atoms whose images lie 10.1 Å apart. There, at one mean-value k-point, away from Γ, VASP relaxed 38 defect structures with PBEsol, and then, with r²SCAN, the best at each charge that the defect held. A relaxation stops, often at its first step in the second functional, once it is predicted to gain under 4 meV more in the first or 8 meV in the second, and that gain is counted. One that runs out of steps may have up to 50 meV left. The size correction (after Kumagai and Oba) uses a static permittivity of 11 to 21 by axis.", "The remaining notes are on the crystal's structure and ground state.", "The gap in r²SCAN is typically 20 to 30% too narrow, by our tests."], "caution": "Some of these results are doubtful; see the notes after them.", "values": {"host_band_gap_eV": 3.25, "stable_charges": null, "transition_levels": [{"charges": "-1/-2", "above_valence_band_eV": null, "below_conduction_band_eV": null}, {"charges": "-2/-3", "above_valence_band_eV": 0.85, "below_conduction_band_eV": 2.4, "kind": "hole localised at the defect"}], "formation_energy_with_fermi_level_at_valence_band_top_eV": {"+3": 3.05, "-1": null, "-2": 6.38, "-3": 7.22}, "formation_energy_with_fermi_level_in_mid_gap_eV": 2.35, "growth_for_these_energies": {"favours_the_defect": "most", "chemical_potentials_from_elements_at_0_K_eV": {"Sc": -5.06}, "in_equilibrium_with": ["elemental Se", "solid Sc₂O₃ from the Materials Project", "solid Y₂Se₃ from the Materials Project", "solid Y₂O₂Se from the Materials Project"]}, "opposite_growth": {"chemical_potentials_from_elements_at_0_K_eV": {"Sc": -1.3}, "in_equilibrium_with": ["solid Sc₂O₃ from the Materials Project", "solid Y₂Se₃ from the Materials Project", "solid Y₂O₂Se from the Materials Project", "solid Y₃Se₄ (structure by analogy)"], "adds_to_formation_energy_eV": 3.76}, "unpaired_electrons": {"-2": 1, "-3": 0}, "capture_of_a_carrier": {"charge_before": -2, "captures": "electron", "zero_phonon_line_eV": 2.4, "relaxation_energy_eV": 0.66, "mean_phonon_energy_meV": 43, "huang_rhys_factor": 15.3, "classical_barrier_to_nonradiative_capture_eV": 1.13, "emission_peak_if_radiative_eV": 1.73, "emission_width_at_300_K_eV": 0.48}}, "structure": {"cell": {"a": 6.378, "b": 3.935, "c": 7.322, "beta": 110.66}, "sites": [["Y", "2e", 0.1879, 0.25, 0.4343], ["Sc", "2e", 0.1562, 0.25, 0.9269], ["O", "2e", 0.9691, 0.25, 0.1038], ["O", "2e", 0.9861, 0.25, 0.6333], ["Se", "2e", 0.5328, 0.25, 0.2551]], "relaxed_in": "r²SCAN", "starting_structure": "a calculated one from the Alexandria database"}, "ground_state": {"method": "r²SCAN", "program": "our DFT code", "energy_above_hull_meV_per_atom": 5, "magnetic_order": "none"}, "notes_on_the_results": {"notes": ["Aligned by the mean electrostatic potential, HSE06's valence-band top lies 0.29 eV below r²SCAN's, and its conduction-band bottom 0.25 eV above r²SCAN's, whose gap is 2.70 eV with the supercell's settings. Unless it is said below, a deep level stays put while those edges move, so its depth changes by that edge's shift.", "The level (−1/−2) isn't given: a further hole may well be held like the one before it, but this method can't show how deeply. At the level (−2/−3) the hole is localised on a single Se (one with 2 Sc and 3 Y neighbours). Its energy is taken from the orbital that it empties, in the distorted cell with that orbital filled, since r²SCAN would spread it out, and moves with the valence-band top from r²SCAN to HSE06.", "At a charge of −3, its 4 nearest O (at first 2.04 to 2.11 Å away) move about 0.2 Å outwards. At a charge of +3, one Se atom nearby moves 2.9 Å, into the empty site, and then has 4 O at 1.79 to 1.94 Å. At a charge of −2 the defect has the localised hole. 68% of its orbital is on one Se, with 7% on one O nearby. The Se's 3 bonds to Y, of 2.86 to 2.98 Å, lengthen by between 0.10 and 0.14 Å, and its 2 bonds to Sc, of 3.37 Å, shorten by 0.01 Å. Farther out, one O at 3.23 Å moves most, by 0.18 Å inwards.", "At a charge of +1 it or the atoms near it can rearrange, but the best such structure that was found misses being stable by 0.19 eV where it comes nearest: one Se atom nearby moves 2.2 Å, into the empty site, and then has 2 O at 1.81 to 1.86 Å.", "These energies put the crystal 5 meV per atom above its competing phases of other formulas, which is within the functional's error, so it is taken as level with them, which narrows the chemical potentials' range or fixes them.", "At a charge of −2 the defect can capture an electron from the conduction-band bottom, which frees 2.40 eV. The atoms then move, by 2.4 amu^½ Å in mass-weighted distance, and give 0.66 eV to phonons, so the emission peaks at 1.73 eV. Of that relaxation, 0.23 eV is the correction for the cell's size, mostly for the ions' polarisation beyond it. The motion and its forces are only those within the cell. By the forces that set off that motion, the phonons' mean energy is 43 meV, and so the Huang–Rhys factor is 15. That makes the band 0.40 eV wide at half its height in the cold, and 0.48 eV at 300 K. The two states' parabolas cross 1.1 eV up, which is the classical barrier to capture without light. Any error in HSE06's gap passes into these energies. Stiff modes rule the phonons' mean energy, so the Huang–Rhys factor is a lower bound. In our tests in GaN, this method's emission peaks were 0.15 to 0.9 eV too low.", "At a charge of +1 at least one starting structure didn't settle, or rearranged the whole cell, and is left out. At a charge of −1 or above, the vacancy's holes can bond the anions around it in many ways. So further starting structures brought those anions together, or moved one towards the empty site. The most promising new structures, if any, were also relaxed in r²SCAN, and count where it finds them clearly lower. A still lower one isn't ruled out.", "These further numbers aren't settled. By r²SCAN's own states, at +3, +2, +1, 0, −1 and −3, without the trapped one, (+3/−3) lies 0.70 eV above the valence-band top.", "Whether a charge more positive than −1 is stable isn't known, since that turns on an energy that this method can't give.", "These numbers aren't settled, and are only for information. The charges that came out stable are +3, −2 and −3. With the Fermi level at the valence-band top, the formation energy came out at 4.22 eV at a charge of +2, 4.57 eV at +1, 5.79 eV at 0 and 6.24 eV or less at −1. A bound isn't a run's energy, but that of the next charge with a weakly bound carrier added. Counted from the valence-band top, the runs put the level (+3/−2) at 0.67 eV.", "O₂ is taken as no richer than at 1000 K and 1 bar, and all else is at 0 K. With the Fermi level less than 0.84 eV below the conduction-band bottom its energy is below zero, so it would form until it had pushed the Fermi level back.", "The size correction reaches 1.6 eV, so the energy at a charge of −3 is less sure. At a charge of +3 it has in effect become Se on Sc's site beside a vacancy of Se. No barrier to that change was calculated, so a plain vacancy may persist, with other levels. Only the nearest neighbours are listed, so longer bonds may be left out. HSE06 often makes so wide a gap too narrow, by a few tenths of an eV or, in the widest, by over 2 eV, so levels may lie further from one edge or both than is given, and one just inside the true gap may be missed. The edges' error also passes into the formation energies of charged states, and of those with a shallow or localised carrier."]}, "run_times": {"this_property": ["Our DFT code, r²SCAN single point (10 atoms, 54 k-points): 9 s on 4 vCPUs (AMD EPYC).", "Our DFT code, HSE06 single point with band energies (10 atoms, 54 k-points, bands at 3 k-points): 46 s on 16 vCPUs (AMD EPYC).", "Our DFT code, r²SCAN single point with band energies (10 atoms, 120 k-points, bands at 4 k-points): 12 s on 4 vCPUs (AMD EPYC).", "Our DFT code, r²SCAN DFPT Γ-point phonons, permittivity and Born charges with their ground state (10 atoms, 54 k-points, further k-points of its own for the field's response): 26 s on 16 vCPUs (AMD EPYC).", "pydefect, finite-size charge corrections, 51 runs: 2 to 5 s each on 4 vCPUs, summing to 2.2 min.", "Its runs, timed or not, include those on the perfect crystal, and any on an element, but not those behind its hull of competing phases."]}}